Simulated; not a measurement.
{"formula": "RuRhPt", "space_group": "I4mm", "property": "plasma frequency and Fermi velocity", "method": {"name": "r²SCAN", "program": "The DFT code and BoltzTraP2 26.3.1", "known_error": "In our tests on 28 metals, its plasma frequencies missed the measured ones by 13% in the median and were mostly too high, most of all in the magnets Fe and FeSn, at 1.7 and 2.6 times the measured."}, "notes": ["BoltzTraP2 interpolated the bands from 1066 irreducible k-points. The sums over the Fermi surface are at 300 K, without spin–orbit coupling. The plasma frequency is Drude's, unscreened. All electrons are taken to have one mean free path λ, which isn't calculated. Correlations that make electrons heavier are left out."], "values": {"plasma_frequency_eV": 7.71, "rms_fermi_velocity_1e5_m_per_s": 6.19, "resistivity_times_mean_free_path_1e-16_ohm_m2": 5.32, "lowest_plasma_frequency_eV": 6.2, "highest_plasma_frequency_eV": 8.36, "resistivity_times_mean_free_path_along_best_axis_1e-16_ohm_m2": 4.43, "resistivity_times_mean_free_path_along_worst_axis_1e-16_ohm_m2": 8.92}, "structure": {"cell": {"a": 2.704, "c": 11.62}, "sites": [["Ru", "2a", 0, 0, 0], ["Rh", "2a", 0, 0, 0.3467], ["Pt", "2a", 0, 0, 0.6689]], "relaxed_in": "r²SCAN", "starting_structure": "a calculated one from the Alexandria database"}, "ground_state": {"method": "r²SCAN", "program": "dft", "energy_above_hull_meV_per_atom": 8, "magnetic_order": "none"}, "notes_on_the_results": {"notes": ["The plasma frequency is 8.36 eV in the ab plane and 6.20 along c, with a root mean square of 7.71. On their own k-mesh, these sums have 0.84 states per eV and atom at the Fermi level.", "The resistivity times λ is 4.43 × 10⁻¹⁶ Ω m² in the ab plane and 8.92 along c, with a harmonic mean of 5.32."]}, "run_times": {"this_property": ["r²SCAN single point with band energies, 5 runs (3 atoms, 1,125 k-points): from 13 s (bands at 161 k-points) to 23 s (bands at 1,066 k-points) on 4 vCPUs (AMD EPYC), summing to 80 s.", "BoltzTraP2, band interpolation and Boltzmann transport, 3 runs (3 atoms, 8 bands): from 14 s (387 irreducible k-points) to 18 s (1,066 irreducible k-points) on 4 vCPUs (Intel Xeon), summing to 47 s.", "Together these used 8.5 vCPU-minutes."]}}